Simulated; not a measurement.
{"formula": "VO2", "space_group": "Pca2_1", "property": "orbital make-up of the electronic states", "method": {"name": "r²SCAN+U (U = 1 eV on V), with Löwdin's projections of the states", "program": "our DFT code", "known_error": "In our tests on eleven compounds of Cr to Ni, VASP's U, which acts on other orbitals than our DFT code's, gave the d states 1 to 9 points more of the valence edge, in one made the lowest empty state another band's, and moved the d states' centre up by up to 0.4 eV and the anion's p down by up to 0.6 in the five where those were compared, while another choice of orbitals often changes a share by 10 to 60% of itself."}, "notes": ["Our DFT code projects the states on free atoms' orbitals, made orthogonal by Löwdin's method, and our own script averages over energy, so counts and shares are approximate.", "A shell's centre is the mean energy of the middle 80% of its filled states, over all its element's atoms, and its marks are the means around their 10% and 90% points. Its count includes its share of the bonds, so a formally empty shell has one too.", "What a shell has below the lowest energy that is counted, as in the 2s bands of N, O and F, is left out, so its count can be short.", "Energies are from the valence-band top, and states are counted down to −12 eV. A shell may have gaps between its marks, so its centre is a mean and needn't be a level. Weight in a distant band can pull a mark far out, and the centre too.", "The U lowers the filled states of the shell that it acts on and raises the empty ones, so these figures depend on its size.", "The shares of the highest filled and the lowest empty state are means over any states that are degenerate with them. Those within 0.3 eV can differ, since a flatter band nearby can outweigh that state.", "The rest of the states lies in shells that aren't named, such as most elements' outer s, or in no orbital, as between the atoms. Most metals' empty p shells aren't projected on, so their neighbours' counts and shares take in part of that weight.", "The remaining notes are on the crystal's structure and ground state.", "r²SCAN+U can choose the wrong magnetic order, or give one to a crystal that really has none.", "A U can give moments to a compound with one d electron that really has none, as it does the metal SrVO₃, and VO₂, whose ions really pair.", "With a U, an order of the d orbitals can distort a crystal far more than it really does."], "caution": "The crystal's structure or ground state is in some doubt; see the notes after the results.", "values": {"filled_shells": {"V 3d": {"electrons_per_atom": 2.9, "centre_eV": -3.67, "lower_mark_eV": -6.4, "upper_mark_eV": -0.4}, "O 2p": {"electrons_per_atom": 4.9, "centre_eV": -4.18, "lower_mark_eV": -6.3, "upper_mark_eV": -2.1}}, "shares_within_0.3_eV_of_the_valence_band_top_percent": {"V 3d": 72, "O 2p": 26, "the rest": 2}, "shares_within_0.3_eV_of_the_conduction_band_bottom_percent": {"V 3d": 85, "O 2p": 13, "the rest": 2}, "shares_of_the_highest_filled_state_percent": {"V 3d": 62, "O 2p": 36, "the rest": 2}, "shares_of_the_lowest_empty_state_percent": {"V 3d": 90, "O 2p": 7, "the rest": 3}, "other_spins_edge_below_the_valence_band_top_eV": 1.5, "other_spins_edge_above_the_conduction_band_bottom_eV": 1.01, "top_and_bottom_have_opposite_spins": false}, "structure": {"cell": {"a": 5.36, "b": 4.473, "c": 4.896}, "sites": [["V", "4a", 0.0823, 0.249, 0], ["O", "4a", 0.1143, 0.479, 0.3475], ["O", "4a", 0.1305, 0.0269, 0.6713]], "relaxed_in": "r²SCAN+U (U = 1 eV on V)", "starting_structure": "a calculated one from the Open Quantum Materials Database"}, "ground_state": {"method": "r²SCAN+U", "program": "our DFT code", "energy_above_hull_meV_per_atom": 0, "magnetic_order": "ferromagnetic"}, "notes_on_the_results": {"notes": ["The remaining notes are on the crystal's structure and ground state.", "The crystal's relaxation began in space group Pbcn with 12 atoms in the primitive cell, and didn't keep that symmetry.", "The electrons with a U may settle in several states, and this is the lowest that a search found in this cell."]}, "run_times": {"this_property": ["Our DFT code, r²SCAN+U single point with density of states (12 atoms, 252 k-points, 1,716-point k-mesh for the density of states, spin-polarised): 56 s on 16 vCPUs (AMD EPYC)."]}}